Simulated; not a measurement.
{"formula": "Ba2RhCu3Sb4", "space_group": "P-4m2", "property": "Bader charges", "method": {"name": "r²SCAN, with Bader's analysis of the density", "program": "our DFT code", "known_error": "In our tests on over 100 crystals, our DFT code's and VASP's mean charges of an element differed by 0.01 e in the median, and by about 0.3 e at most, in perchlorates, where our DFT code's match a calculation with all the electrons."}, "notes": ["Sites are numbered by element in the order of the structure's list, and are given only where an element's atoms differ by 0.05 e or more.", "A Bader charge is not an oxidation state: in a salt it's usually smaller, and in an alloy it also counts how the atoms share the space.", "Our own script averages the atoms' charges, and gives any maximum of the density on a bond between two like atoms of a non-metal or metalloid to those atoms.", "Electrons between the atoms, as in an electride, count as an atom's unless the density has a maximum there.", "The values leave out spin–orbit coupling."], "structure": {"cell": {"a": 4.727, "c": 10.568}, "sites": [["Ba", "2g", 0, 0.5, 0.2429], ["Rh", "1a", 0, 0, 0], ["Cu", "1b", 0.5, 0.5, 0], ["Cu", "2g", 0, 0.5, 0.6252], ["Sb", "1c", 0.5, 0.5, 0.5], ["Sb", "1d", 0, 0, 0.5], ["Sb", "2g", 0, 0.5, 0.8804]], "relaxed_in": "r²SCAN", "starting_structure": "a calculated one from the Alexandria database"}, "values": {"mean_charges_e": {"Ba": 1.27, "Rh": -0.64, "Cu": -0.11, "Sb": -0.39}, "charges_of_unlike_sites_e": {"Cu1": -0.04, "Cu2": -0.14}, "mean_basin_volumes_Å3": {"Ba": 25.8, "Rh": 22.1, "Cu": 16.6, "Sb": 28.2}}, "ground_state": {"method": "r²SCAN", "program": "our DFT code", "energy_above_hull_meV_per_atom": 93, "magnetic_order": "none"}, "run_times": {"this_property": ["Our DFT code, r²SCAN single point with Bader charges (10 atoms, 384 k-points): 48 s on 4 vCPUs (AMD EPYC)."]}}